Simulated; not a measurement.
{"formula": "Mn2Pd8Zn", "space_group": "C2/m", "property": "plasma frequency and Fermi velocity", "method": {"name": "r²SCAN", "program": "The DFT code and BoltzTraP2 26.3.1", "known_error": "In our tests on 28 metals, its plasma frequencies missed the measured ones by 13% in the median and were mostly too high, most of all in the magnets Fe and FeSn, at 1.7 and 2.6 times the measured."}, "notes": ["BoltzTraP2 interpolated the bands from 7352 irreducible k-points. The sums over the Fermi surface are at 300 K, without spin–orbit coupling. The plasma frequency is Drude's, unscreened. All electrons are taken to have one mean free path λ, which isn't calculated. Correlations that make electrons heavier are left out.", "These are the figures of the magnetic order that is given, and can change much with that order.", "The remaining notes are on the crystal's structure and ground state.", "r²SCAN can give a metal moments that are too large, or that the real one lacks, and can choose the wrong order."], "structure": {"cell": {"a": 13.848, "b": 3.977, "c": 6.117, "beta": 105.58}, "sites": [["Mn", "4i", 0.2757, 0, 0.3537], ["Pd", "4i", 0.0951, 0, 0.4556], ["Pd", "4i", 0.1784, 0, 0.9139], ["Pd", "4i", 0.3581, 0, 0.8081], ["Pd", "4i", 0.4569, 0, 0.2686], ["Zn", "2a", 0, 0, 0]], "relaxed_in": "r²SCAN", "starting_structure": "a calculated one from the Alexandria database"}, "values": {"plasma_frequency_eV": 3.44, "rms_fermi_velocity_1e5_m_per_s": 3.56, "resistivity_times_mean_free_path_1e-16_ohm_m2": 18.6, "lowest_plasma_frequency_eV": 3.13, "highest_plasma_frequency_eV": 3.88, "resistivity_times_mean_free_path_along_best_axis_1e-16_ohm_m2": 15.4, "resistivity_times_mean_free_path_along_worst_axis_1e-16_ohm_m2": 23.6}, "ground_state": {"method": "r²SCAN", "program": "dft", "energy_above_hull_meV_per_atom": 24, "magnetic_order": "antiferromagnetic"}, "notes_on_the_results": {"notes": ["The plasma frequency is 3.88 eV at 16° from the normal to the ab plane, 3.28 along b and 3.13 at 16° from a, with a root mean square of 3.44. On their own k-mesh, these sums have 0.53 states per eV and atom at the Fermi level.", "The resistivity times λ is 15.4 × 10⁻¹⁶ Ω m² at 16° from the normal to the ab plane, 18.3 along b and 23.6 at 16° from a, with a harmonic mean of 18.6."]}, "run_times": {"this_property": ["r²SCAN single point with band energies, 33 runs (11 atoms, 600 k-points, spin-polarised): from 52 s (bands at 128 k-points) to 1.8 min (bands at 432 k-points) on 16 vCPUs (AMD EPYC), summing to 44 min.", "BoltzTraP2, band interpolation and Boltzmann transport, 4 runs (11 atoms): from 7 s (12 bands, 128 irreducible k-points) to 44 s (14 bands, 2,740 irreducible k-points) on 4 vCPUs (Intel Xeon), summing to 74 s.", "BoltzTraP2, band interpolation and Boltzmann transport (11 atoms, 14 bands, 7,352 irreducible k-points): 2.3 min on 32 vCPUs (AMD EPYC).", "Together these used 13 vCPU-hours."]}}